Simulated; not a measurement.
{"formula": "TiMnRh2", "space_group": "Fm-3m", "property": "relaxed structure and formation energy", "method": {"name": "r²SCAN", "program": "dft", "known_error": "On magnetic metals in our tests, it missed measured formation enthalpies by 0.08 eV per atom and volumes by 2% on average. Its competing phases and elements may have used any of our builds. Put on one zero, their energies agreed within 0.13 meV per atom in nine of ten, but about one magnetic run in fifty ended in another state."}, "notes": ["A learned potential took the relaxation's first steps, and DFT finished it. No distortion of lower symmetry was looked for, except any that an order of spins or orbitals brings, so the crystal may be unstable against one.", "The hull is built from a list of measured and predicted phases of these elements, in the same method. Most of those were relaxed by a learned potential and then loosely by DFT, which in a few left the potential's cell as it was.", "In our tests the cohesive energies of 22 transition metals missed by 0.4 eV per atom on average, and a compound carries its elements' errors in proportion.", "The states at the Fermi level are averaged over about 0.1 eV.", "The formation energy is relative to ω-Ti (lower in r²SCAN than its usual form), antiferromagnetic δ-Mn (lower in r²SCAN than its usual form) and fcc Rh.", "Our list of phases has no other structure of this formula, so none was compared.", "The relaxed crystal is itself among the listed phases, one from the Materials Project.", "r²SCAN can give a metal moments that are too large, or that the real one lacks, and can choose the wrong order."], "structure": {"cell": {"a": 6.12}, "sites": [["Ti", "4a", 0, 0, 0], ["Mn", "4b", 0.5, 0.5, 0.5], ["Rh", "8c", 0.25, 0.25, 0.25]], "relaxed_in": "r²SCAN", "before_relaxation": {"source": "a calculated one from the Open Quantum Materials Database", "space_group": "Fm-3m", "cell": {"a": 6.137}, "sites": [["Ti", "4a", 0, 0, 0], ["Mn", "4b", 0.5, 0.5, 0.5], ["Rh", "8c", 0.25, 0.25, 0.25]]}}, "values": {"formation_energy_eV_per_atom": -0.756, "energy_above_hull_meV_per_atom": 0, "cohesive_energy_eV_per_atom": 5.46, "band_gap_eV": 0.0, "states_at_fermi_level_per_eV_per_atom": 0.29, "unenhanced_sommerfeld_coefficient_mJ_per_K2_per_mol_of_atoms": 0.68, "density_g_per_cm3": 8.94, "volume_Å3_per_atom": 14.33, "magnetic_order": "ferromagnetic", "kind_of_order_is_decided_in_this_method": true, "net_moment_μB_per_formula_unit": 4.93, "dimensions_of_bonding": 3, "is_polar": false, "nearest_neighbours_Å": {"Mn–Rh": 2.65, "Ti–Rh": 2.65}, "neighbours": {"Ti": "8 Rh at 2.65 Å and 6 Mn at 3.06 Å", "Mn": "8 Rh at 2.65 Å and 6 Ti at 3.06 Å", "Rh": "4 Ti at 2.65 Å, 4 Mn at 2.65 Å and 6 Rh at 3.06 Å"}, "lowest_mixture_of_other_formulas": [{"formula": "TiMn2Rh3", "space_group": "Cmmm", "share_of_atoms": 0.714, "formation_energy_eV_per_atom": -0.679, "structure_is_by_analogy": true}, {"formula": "Ti9Rh11", "space_group": "I4/m", "share_of_atoms": 0.238, "formation_energy_eV_per_atom": -0.842, "structure_is_from": "our own calculations"}, {"formula": "Ti2MnRh", "space_group": "P4/mmm", "share_of_atoms": 0.048, "formation_energy_eV_per_atom": -0.583, "structure_is_from": "OQMD"}], "energy_above_that_mixture_meV_per_atom": -43}, "notes_on_the_results": {"notes": ["Its electrons could fill whole bands, but these overlap the next by at least 1.18 eV."]}, "run_times": {"relaxation_and_ground_state": ["The learned potential PET-OMat, first guess at the structure, which DFT may not use (4 atoms): 10 s on 4 vCPUs (Intel Xeon).", "r²SCAN single point, 6 runs (spin-polarised): from 5 s (4 atoms, 9×9×9 k-mesh, light settings) to 17 s (8 atoms, 512 k-points, light settings) on 4 vCPUs (AMD EPYC), summing to 56 s.", "r²SCAN single point, 3 runs (spin-polarised): from 8 s to 14 s (both of those: 16 atoms, 256 k-points, light settings) on 16 vCPUs (AMD EPYC), summing to 32 s.", "r²SCAN relaxation (4 atoms, 9×9×9 k-mesh, spin-polarised, 4 steps): 10 s on 4 vCPUs (AMD EPYC).", "r²SCAN relaxation, 2 runs (spin-polarised, 4 steps): 9 s (4 atoms, 15×15×15 k-mesh) and 16 s (8 atoms, 864 k-points) on 16 vCPUs (AMD EPYC).", "r²SCAN single point with band energies (4 atoms, 15×15×15 k-mesh, bands at 132 k-points, spin-polarised): 17 s on 4 vCPUs (AMD EPYC).", "Together these used 21 vCPU-minutes."]}}